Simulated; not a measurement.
{"material": "amorphous SiO₂/largely crystalline HfO₂ with an oxide layer of 50% Eu and 50% Rb", "family": "dipole layers between amorphous silica and largely crystalline hafnia", "design": {"dopant": "Eu", "codopant": "Rb", "share": 50}, "added_cations_1e14_per_cm2": {"Eu": 3.63, "Rb": 3.63}, "method": "Learned potentials made this structure. NEP89 quenched the two films, and PET-MAD relaxed them, and then, with every mass set to 25 u, melted the middle of the stack at 5000 K, held it at 3200 K for 4.5 ps, cooled it to 1400 K in 9 ps and then to 100 K, and relaxed it. r²SCAN in VASP at 420 eV (PAW, Γ point, dipole correction) then relaxed it for up to 12 steps, towards 0.12 eV/Å. Atoms tagged 0 stayed where the potentials put them, and those tagged 2 moved as one body. A threshold shift is the vacuum step of a blank, which is the same stack with a layer of HfO₂, less this stack's. The learned potential is poor for open 4f shells, so it melted Y in place of Eu, and only the DFT relaxation tells the two apart. There Eu is trivalent, with its 4f electrons held in the core, so their levels are left out of the gap. Our DFT code has no PAW file of Eu, Gd or Yb with 4f in the core, so VASP calculated these cells. The undoped ones are our DFT code's.", "check_against_measurements": "This method missed its check: for six elements, differences between mean shifts were 0.32 V off, where 0.25 was allowed and predicting no change gives 0.44. That supports a large change's direction, and not its size. The other quantities are unchecked. No measured shift was compared for Eu. No measured shift was compared for Rb.", "limits": "There is no silicon channel, gate metal or fixed charge, and the layer was put at the interface by hand. The potentials have no explicit long-range electrostatics. PET-MAD's energies favour large dipoles more than r²SCAN's do, so it probably exaggerates differences between layers. The slab's free faces can set its gap. The melt's height is fixed by an assumed volume for each oxide, which the added thickness mostly repeats.", "note": "This is one small glass. Its step scatters from glass to glass by 0.6 to 1.2 V, depending on the layer, so only the mean of many is a prediction. A state's shares are of its weight inside VASP's PAW spheres, and another division would give other shares.", "zero_of_the_shifts": "The blank only adds HfO₂ to HfO₂, which should shift nothing, yet its vacuum step lies 0.26 ± 0.05 V from that of the stack with no layer, for an unknown cause. So the zero of these shifts is unsure by about that much, and those from the blank were mostly more negative than the measured ones.", "threshold_shift_of_all_cells_V": {"mean": -1.35, "standard_error": 0.097, "cells": 124, "mean_from_the_stack_with_no_layer": -1.085}, "r2SCAN": {"vacuum_step_hafnia_less_silica_eV": -0.179, "slab_gap_eV": 4.085, "highest_filled_state_shares": {"O": 0.91, "Si": 0.0, "Hf": 0.07, "Eu": 0.01, "Rb": 0.0}, "lowest_empty_state_shares": {"O": 0.4, "Si": 0.14, "Hf": 0.1, "Eu": 0.29, "Rb": 0.05}, "threshold_shift_V": -1.392, "largest_force_left_eV_per_angstrom": 0.609, "dopants": {"Eu": {"effective_coordination_number": 4.91, "oxygen_bond_angstrom": 2.266, "share_of_its_oxygens_on_Si": 0.29, "share_of_its_oxygens_on_Hf": 0.76}, "Rb": {"effective_coordination_number": 6.43, "oxygen_bond_angstrom": 2.975, "share_of_its_oxygens_on_Si": 0.61, "share_of_its_oxygens_on_Hf": 0.43}}, "Si_O_Si_bridges": 44, "oxygens_on_one_Si": 8, "O_O_bonds": 0}, "structure_from_the_learned_potentials": {"cell_angstrom": [10.5, 10.5, 29.0], "elements": "O Si Si O O Si Si O O Si O O O O O O Si Si O O O O O Si O O O O O Si O O Si Si Si O O O O O Si O Si O O Si O Si O O O O O O Si Si Si O Si O Si O O O O O Si Si Si O O O O O O O Hf O O Hf Hf O Hf O Hf O O Hf O O O Hf O O Hf O Hf O O Hf O O O O Hf O O O Hf Hf O O O Hf O Hf O Hf O O O Hf O Hf O Hf O O O Hf O O Hf O O Hf O Hf O O O Hf O O Eu Rb Eu Rb O O O Eu O O O Rb O Eu Rb O", "tags": "0111011010010010000011001111000001011000110100110100011000110100110110001221211212112121121222211112112222122112222121112112211212111221221121221111111111111111", "positions_angstrom": [[3.617, 1.126, 7.284], [9.928, 0.34, 11.754], [7.125, 10.463, 11.192], [7.46, 0.558, 9.717], [2.63, 7.328, 5.457], [5.344, 4.375, 13.944], [2.802, 1.709, 11.334], [6.095, 4.151, 5.694], [8.171, 6.931, 10.791], [1.507, 3.139, 6.08], [9.418, 0.23, 5.911], [2.136, 7.997, 12.23], [2.141, 4.634, 5.841], [0.182, 6.115, 5.903], [6.105, 3.001, 10.097], [10.441, 2.784, 5.748], [6.279, 2.517, 5.884], [1.749, 6.162, 6.233], [7.219, 9.412, 6.762], [8.988, 1.961, 7.834], [2.854, 0.214, 12.039], [8.437, 10.336, 12.099], [2.459, 2.173, 5.183], [8.832, 9.543, 6.864], [6.219, 3.764, 12.652], [4.112, 8.829, 10.718], [0.194, 6.751, 10.909], [4.017, 8.782, 13.562], [9.32, 8.074, 6.467], [2.61, 7.685, 8.553], [4.846, 8.746, 6.224], [6.202, 2.205, 7.483], [6.778, 5.261, 6.684], [6.944, 7.402, 11.74], [9.443, 6.507, 6.839], [9.882, 1.202, 10.327], [6.231, 1.101, 11.942], [1.699, 2.822, 7.675], [9.465, 6.393, 8.47], [7.808, 2.2, 5.432], [0.968, 8.13, 11.082], [5.628, 6.696, 10.965], [3.26, 8.761, 6.0], [1.764, 8.357, 9.717], [5.09, 1.649, 5.168], [9.194, 1.832, 6.209], [2.846, 1.537, 9.723], [3.372, 9.154, 12.143], [9.324, 9.931, 8.362], [9.446, 4.565, 10.595], [3.969, 6.852, 8.866], [2.619, 8.9, 7.478], [6.53, 4.688, 8.184], [0.206, 9.466, 11.473], [5.723, 2.612, 11.616], [3.077, 2.262, 8.311], [6.088, 8.315, 7.13], [6.265, 6.781, 6.64], [9.384, 6.08, 10.114], [1.676, 2.733, 11.778], [3.602, 1.123, 5.653], [4.13, 2.545, 11.759], [8.343, 5.433, 6.34], [1.749, 6.509, 7.841], [6.568, 8.966, 11.275], [7.55, 9.283, 16.204], [5.746, 3.326, 8.561], [8.925, 0.855, 9.04], [5.005, 7.729, 9.888], [5.972, 8.356, 8.763], [3.092, 10.142, 5.15], [4.138, 3.494, 8.411], [6.817, 9.6, 20.19], [0.342, 7.895, 21.826], [0.391, 9.646, 23.781], [6.562, 7.712, 18.107], [1.757, 9.644, 22.306], [9.172, 0.65, 18.424], [4.14, 1.93, 17.069], [7.006, 2.637, 22.325], [7.792, 9.603, 18.103], [5.594, 0.892, 21.836], [3.37, 6.963, 14.44], [6.761, 6.127, 20.217], [9.598, 4.388, 23.417], [9.555, 6.048, 19.868], [8.45, 9.642, 23.846], [0.214, 4.392, 19.645], [7.345, 2.605, 16.598], [8.117, 4.387, 22.038], [4.194, 4.368, 17.842], [7.006, 6.138, 22.324], [3.192, 9.642, 23.841], [8.452, 6.142, 23.846], [1.757, 2.643, 22.304], [1.509, 1.296, 17.983], [5.429, 7.963, 19.76], [6.704, 4.473, 18.228], [4.7, 3.087, 14.689], [7.009, 9.639, 22.32], [6.606, 0.845, 18.273], [9.094, 8.196, 18.741], [5.636, 2.638, 23.797], [5.59, 4.387, 21.838], [1.756, 6.144, 22.306], [2.872, 7.894, 22.022], [9.298, 4.316, 18.021], [8.12, 7.889, 22.033], [9.596, 7.89, 23.416], [8.099, 6.157, 18.498], [1.089, 9.668, 20.138], [5.592, 7.883, 21.838], [8.45, 2.637, 23.85], [9.598, 0.891, 23.415], [5.636, 6.136, 23.797], [0.376, 7.769, 19.642], [0.34, 4.393, 21.825], [0.349, 1.008, 19.582], [1.862, 6.279, 15.49], [4.427, 7.193, 16.013], [0.393, 2.643, 23.782], [2.827, 2.774, 18.348], [8.558, 6.39, 16.506], [4.339, 4.391, 23.419], [5.635, 9.64, 23.787], [5.343, 4.532, 19.699], [1.61, 2.714, 20.148], [2.874, 0.892, 22.02], [4.339, 9.634, 19.407], [4.339, 7.89, 23.419], [1.545, 6.059, 20.168], [4.278, 6.329, 19.51], [8.044, 2.538, 18.524], [2.87, 4.396, 22.022], [0.392, 6.142, 23.783], [5.367, 0.83, 19.768], [0.345, 0.897, 21.824], [4.34, 0.89, 23.417], [6.801, 2.667, 20.167], [9.6, 2.664, 19.903], [8.123, 0.89, 22.03], [5.549, 3.366, 16.552], [3.193, 2.643, 23.833], [3.193, 6.145, 23.838], [6.8, 7.31, 15.563], [2.988, 5.068, 10.858], [2.858, 6.211, 17.736], [3.066, 9.786, 16.982], [1.408, 7.718, 17.996], [1.474, 4.372, 17.885], [10.297, 1.295, 12.954], [10.216, 3.425, 12.325], [10.337, 4.115, 14.299], [4.275, 2.609, 19.78], [7.016, 7.24, 13.308], [7.954, 0.924, 14.654], [6.181, 4.997, 15.189], [10.372, 5.177, 16.1], [2.128, 2.042, 14.727], [4.204, 5.446, 13.45]]}, "structure_after_r2SCAN": {"cell_angstrom": [10.5, 10.5, 29.0], "elements": "O Si Si O O Si Si O O Si O O O O O O Si Si O O O O O Si O O O O O Si O O Si Si Si O O O O O Si O Si O O Si O Si O O O O O O Si Si Si O Si O Si O O O O O Si Si Si O O O O O O O Hf O O Hf Hf O Hf O Hf O O Hf O O O Hf O O Hf O Hf O O Hf O O O O Hf O O O Hf Hf O O O Hf O Hf O Hf O O O Hf O Hf O Hf O O O Hf O O Hf O O Hf O Hf O O O Hf O O Eu Rb Eu Rb O O O Eu O O O Rb O Eu Rb O", "tags": "0111011010010010000011001111000001011000110100110100011000110100110110001221211212112121121222211112112222122112222121112112211212111221221121221111111111111111", "positions_angstrom": [[3.617, 1.126, 7.284], [9.92, 0.36, 11.771], [7.114, 10.391, 11.081], [7.474, 0.563, 9.655], [2.63, 7.328, 5.457], [6.102, 4.144, 13.863], [2.897, 1.733, 11.313], [6.095, 4.151, 5.694], [8.199, 6.71, 10.838], [1.507, 3.139, 6.08], [9.418, 0.23, 5.911], [2.196, 8.149, 12.196], [2.141, 4.634, 5.841], [0.182, 6.115, 5.903], [6.126, 2.93, 10.058], [10.441, 2.784, 5.748], [6.279, 2.517, 5.884], [1.749, 6.162, 6.233], [7.219, 9.412, 6.762], [8.988, 1.961, 7.834], [2.956, 0.266, 12.056], [8.371, 10.483, 12.075], [2.459, 2.173, 5.183], [8.832, 9.543, 6.864], [6.722, 3.325, 12.548], [4.164, 8.882, 10.636], [0.227, 6.79, 10.927], [4.408, 8.816, 13.336], [9.32, 8.074, 6.467], [2.61, 7.685, 8.553], [4.846, 8.746, 6.224], [6.202, 2.205, 7.483], [6.778, 5.261, 6.684], [6.968, 7.319, 11.664], [9.443, 6.507, 6.839], [9.904, 1.19, 10.322], [5.965, 0.834, 11.733], [1.699, 2.822, 7.675], [9.465, 6.393, 8.47], [7.808, 2.2, 5.432], [0.997, 8.184, 11.089], [5.606, 6.671, 10.941], [3.26, 8.761, 6.0], [1.755, 8.379, 9.697], [5.09, 1.649, 5.168], [9.194, 1.832, 6.209], [2.993, 1.495, 9.716], [3.468, 9.207, 12.083], [9.324, 9.931, 8.362], [9.652, 4.506, 10.503], [3.969, 6.852, 8.866], [2.619, 8.9, 7.478], [6.53, 4.688, 8.184], [0.103, 9.44, 11.469], [5.774, 2.446, 11.545], [3.077, 2.262, 8.311], [6.088, 8.315, 7.13], [6.265, 6.781, 6.64], [9.486, 6.026, 10.098], [1.701, 2.697, 11.638], [3.602, 1.123, 5.653], [4.19, 2.627, 11.831], [8.343, 5.433, 6.34], [1.749, 6.509, 7.841], [6.728, 8.85, 11.116], [8.915, 9.358, 15.817], [5.746, 3.326, 8.561], [8.955, 0.862, 9.036], [5.002, 7.723, 9.862], [5.972, 8.356, 8.763], [3.092, 10.142, 5.15], [4.138, 3.494, 8.411], [8.383, 9.68, 19.745], [1.869, 8.064, 21.387], [1.918, 9.815, 23.342], [8.015, 7.862, 17.733], [3.283, 9.813, 21.867], [10.784, 0.705, 17.981], [6.003, 1.91, 17.378], [8.532, 2.806, 21.885], [9.306, 9.683, 17.712], [7.121, 1.061, 21.397], [4.766, 7.015, 14.234], [8.274, 6.283, 19.824], [11.124, 4.557, 22.977], [11.054, 6.185, 19.504], [9.976, 9.811, 23.407], [1.65, 4.517, 19.264], [8.83, 2.795, 16.238], [9.644, 4.556, 21.599], [5.568, 4.474, 17.546], [8.532, 6.307, 21.885], [4.719, 9.811, 23.401], [9.978, 6.31, 23.407], [3.283, 2.812, 21.864], [3.059, 1.473, 17.573], [6.909, 8.227, 19.38], [8.03, 4.808, 17.759], [5.607, 2.987, 14.894], [8.535, 9.808, 21.881], [8.283, 0.923, 17.887], [10.558, 8.268, 18.33], [7.162, 2.806, 23.358], [7.117, 4.556, 21.399], [3.282, 6.313, 21.867], [4.398, 8.063, 21.583], [10.675, 4.45, 17.719], [9.647, 8.058, 21.594], [11.122, 8.059, 22.977], [9.55, 6.287, 18.178], [2.607, 9.812, 19.711], [7.118, 8.052, 21.398], [9.977, 2.806, 23.41], [11.124, 1.06, 22.976], [7.163, 6.305, 23.358], [1.816, 7.924, 19.254], [1.867, 4.562, 21.386], [1.893, 1.12, 19.172], [3.216, 6.425, 15.184], [5.73, 7.338, 15.872], [1.919, 2.812, 23.343], [4.33, 2.935, 18.122], [9.889, 6.496, 16.16], [5.865, 4.56, 22.979], [7.162, 9.809, 23.348], [6.788, 4.767, 19.353], [3.095, 2.851, 19.754], [4.401, 1.061, 21.581], [5.869, 9.877, 19.003], [5.866, 8.06, 22.979], [3.048, 6.236, 19.691], [5.792, 6.538, 19.185], [9.631, 2.527, 18.104], [4.396, 4.565, 21.583], [1.918, 6.31, 23.344], [6.836, 1.166, 19.219], [1.872, 1.066, 21.385], [5.867, 1.059, 22.978], [8.308, 2.826, 19.64], [11.127, 2.74, 19.482], [9.649, 1.059, 21.59], [7.04, 3.549, 16.393], [4.72, 2.812, 23.394], [4.72, 6.314, 23.398], [8.013, 7.381, 15.433], [2.965, 5.184, 11.306], [4.225, 6.374, 17.528], [4.463, 9.931, 16.609], [2.756, 7.948, 17.576], [2.88, 4.451, 17.559], [10.34, 1.274, 12.984], [10.296, 3.432, 12.37], [11.338, 4.362, 13.977], [5.715, 2.925, 19.647], [6.915, 7.291, 13.257], [7.634, 0.806, 14.572], [7.274, 4.855, 14.764], [11.749, 5.388, 15.786], [2.448, 1.97, 14.675], [5.0, 5.196, 13.355]]}, "run_times": ["melt and quench of 2 cells with the learned potential PET-MAD, 64 runs (160 atoms): 1,997 to 6,272 s each on 4 vCPUs (AMD EPYC, Intel Xeon).", "r²SCAN relaxation in VASP, 124 runs (160 atoms): 859 to 5,820 s each on 16 vCPUs (AMD EPYC, Intel Xeon).", "HSE06 single point in VASP, 4 runs (160 atoms): 1,174 to 1,704 s each on 16 vCPUs (AMD EPYC).", "r²SCAN relaxation in VASP, with no result as it passed its time limit: 24,004 s on 16 vCPUs (AMD EPYC)."]}